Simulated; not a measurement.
{"formula": "C7H4O2SZn", "space_group": "C2/c", "property": "one free layer's structure and bands, and the energy to peel it off the crystal", "method": {"name": "r²SCAN+rVV10, with HSE06 for the gap that is marked so", "program": "dft", "known_error": "In our tests its exfoliation energies lay within the wide scatter of measurements for three crystals and 35% under the one measurement for a fourth, the gaps of 11 monolayers were on average a fifth narrower than tunnelling spectra give on a substrate (which itself narrows them), and the ionisation energies of three dichalcogenides were within 0.15 eV of the usual values on a substrate, so that with the narrow gaps their affinities came out 0.4 to 0.6 eV too large, while wide-gap BN's ionisation energy was 1.5 eV too small. Those tests were all without HSE06."}, "notes": ["The layer's values leave out spin–orbit coupling.", "The shortest contact between the crystal's layers is H–H.", "The layer was relaxed with about 14 Å of vacuum between its images, keeping its symmetry, and wasn't tested for distortions or unstable vibrations. Its cell is converged to about 0.3% by its stress, with any steps made between relaxations in fixed cells.", "The space group and the ground state are the bulk crystal's, as are the sizes of the errors in the later notes, though their warnings about the method hold for the layer too.", "The remaining notes are on the crystal's structure and ground state.", "The gap in r²SCAN+rVV10 is typically 20 to 30% too narrow, by our tests."], "caution": "Some of these results are doubtful; see the notes after them.", "structure": {"free_layer": {"layer_group_in_its_standard_setting": "p2_1/b11", "cell": {"a": 6.879, "b": 7.534, "gamma": 90.0}, "columns": ["element", "x", "y", "height_Å"], "atoms": [["Zn", 0.3667, 0.713, -0.826], ["Zn", 0.8667, 0.787, -0.826], ["Zn", 0.1333, 0.213, 0.826], ["Zn", 0.6333, 0.287, 0.826], ["H", 0.0493, 0.5605, -6.593], ["H", 0.5493, 0.9395, -6.593], ["H", 0.0476, 0.2465, -5.804], ["H", 0.5476, 0.2535, -5.804], ["H", 0.0857, 0.8041, -4.96], ["H", 0.5857, 0.6959, -4.96], ["H", 0.0836, 0.1838, -3.387], ["H", 0.5836, 0.3162, -3.387], ["H", 0.4164, 0.6838, 3.387], ["H", 0.9164, 0.8162, 3.387], ["H", 0.4143, 0.3041, 4.96], ["H", 0.9143, 0.1959, 4.96], ["H", 0.4524, 0.7465, 5.804], ["H", 0.9524, 0.7535, 5.804], ["H", 0.4507, 0.0605, 6.593], ["H", 0.9507, 0.4395, 6.593], ["C", 0.0659, 0.5299, -5.539], ["C", 0.5659, 0.9701, -5.539], ["C", 0.0649, 0.3548, -5.102], ["C", 0.5649, 0.1452, -5.102], ["C", 0.087, 0.6673, -4.626], ["C", 0.587, 0.8327, -4.626], ["C", 0.0847, 0.3193, -3.75], ["C", 0.5847, 0.1807, -3.75], ["C", 0.1091, 0.6338, -3.261], ["C", 0.6091, 0.8662, -3.261], ["C", 0.1083, 0.4558, -2.816], ["C", 0.6083, 0.0442, -2.816], ["C", 0.1302, 0.3986, -1.398], ["C", 0.6302, 0.1014, -1.398], ["C", 0.3698, 0.8986, 1.398], ["C", 0.8698, 0.6014, 1.398], ["C", 0.3917, 0.9558, 2.816], ["C", 0.8917, 0.5442, 2.816], ["C", 0.3909, 0.1338, 3.261], ["C", 0.8909, 0.3662, 3.261], ["C", 0.4153, 0.8193, 3.75], ["C", 0.9153, 0.6807, 3.75], ["C", 0.413, 0.1673, 4.626], ["C", 0.913, 0.3327, 4.626], ["C", 0.4351, 0.8548, 5.102], ["C", 0.9351, 0.6452, 5.102], ["C", 0.4341, 0.0299, 5.539], ["C", 0.9341, 0.4701, 5.539], ["O", 0.0626, 0.2487, -1.069], ["O", 0.5626, 0.2513, -1.069], ["O", 0.2148, 0.4931, -0.526], ["O", 0.7148, 0.0069, -0.526], ["O", 0.2852, 0.9931, 0.526], ["O", 0.7852, 0.5069, 0.526], ["O", 0.4374, 0.7487, 1.069], ["O", 0.9374, 0.7513, 1.069], ["S", 0.1294, 0.8264, -2.233], ["S", 0.6294, 0.6736, -2.233], ["S", 0.3706, 0.3264, 2.233], ["S", 0.8706, 0.1736, 2.233]], "relaxed_in": "r²SCAN+rVV10"}, "bulk_crystal": {"cell": {"a": 27.081, "b": 7.484, "c": 6.904, "beta": 91.53}, "sites": [["Zn", "8f", 0.2192, 0.0364, 0.1378], ["H", "8f", 0.0067, 0.196, 0.4424], ["H", "8f", 0.036, 0.5121, 0.4302], ["H", "8f", 0.0668, 0.0507, 0.9145], ["H", "8f", 0.1251, 0.4268, 0.8991], ["C", "8f", 0.0456, 0.226, 0.4268], ["C", "8f", 0.0618, 0.4021, 0.4206], ["C", "8f", 0.0792, 0.087, 0.4103], ["C", "8f", 0.1117, 0.4369, 0.402], ["C", "8f", 0.1295, 0.1197, 0.3877], ["C", "8f", 0.1461, 0.2986, 0.3851], ["C", "8f", 0.1984, 0.3556, 0.3666], ["O", "8f", 0.2106, 0.4921, 0.9311], ["O", "8f", 0.2307, 0.2589, 0.288], ["S", "8f", 0.1671, 0.0749, 0.8706]], "relaxed_in": "r²SCAN+rVV10", "starting_structure": "a measured one from the Crystallography Open Database"}}, "values": {"exfoliation_energy_meV_per_Å2": 8.8, "exfoliation_energy_meV_per_atom": 8, "layer_band_gap_eV": 3.03, "layer_gap_is_direct": true, "layer_valence_top_at": "Γ", "layer_conduction_bottom_at": "Γ", "layer_band_gap_hse06_eV": 3.81, "layer_ionisation_energy_eV": 4.85, "layer_electron_affinity_eV": 1.82, "layer_magnetic_order": "none", "layer_thickness_between_outermost_nuclei_Å": 13.19, "layer_strain_when_freed_percent": {"least": -0.4, "greatest": 0.7}, "layer_spacing_in_the_crystal_Å": 13.54, "shortest_contact_between_layers_Å": 2.21}, "ground_state": {"method": "r²SCAN+rVV10", "program": "dft", "energy_above_hull_meV_per_atom": 228, "magnetic_order": "none"}, "notes_on_the_results": {"notes": ["Where the edges lie is less sure than the gap, since other valleys may come close.", "In HSE06, by the DFT code, at the same positions and without spin–orbit coupling, the layer's gap is 3.81 eV, direct or nearly so. The crystal's gap in HSE06 is 3.71 eV."]}, "run_times": {"this_property": ["r²SCAN+rVV10 single point, 13 runs (60 atoms): from 12 s (24 k-points) to 20 s (12 k-points, cell with vacuum) on 16 vCPUs (AMD EPYC), summing to 3.5 min.", "r²SCAN+rVV10 relaxation in a fixed cell, 8 runs (60 atoms): from 28 s (24 k-points, 8 steps) to 89 s (12 k-points, cell with vacuum, 19 steps) on 16 vCPUs (AMD EPYC), summing to 6.0 min.", "r²SCAN+rVV10 single point with band energies, 2 runs (60 atoms, 12 k-points, cell with vacuum): 25 s (bands at 10 k-points) and 44 s (bands at 36 k-points) on 16 vCPUs (AMD EPYC).", "HSE06 single point with band energies (60 atoms, 9 k-points, bands at 1 k-point, cell with vacuum): 47 s on 32 vCPUs (AMD EPYC).", "HSE06 single point (60 atoms, 12 k-points): 21 s on 32 vCPUs (AMD EPYC).", "Together these used 3.4 vCPU-hours."]}}